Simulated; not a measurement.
{"formula": "Rb4AuBr7", "space_group": "C2/m", "property": "electric field gradients and quadrupole couplings", "method": {"name": "r²SCAN+rVV10", "program": "dft", "known_error": "In our tests on 74 crystals, 83 quadrupole couplings of various elements lay typically 10% from the measured ones, and within 25% four times in five, though small ones can be far off."}, "notes": ["The gradients are for atoms at rest. Vzz is the tensor's principal value of largest size. A coupling is the size of eQVzz/h, for the isotope's tabulated quadrupole moment Q (Stone, IAEA, INDC(NDS)-0833, 2021). A site's number counts its element's sites in the structure's order. The gradients are calculated with harder PAW data than usual, which can change the gradients at elements other than Au by about a tenth.", "Spin–orbit coupling is left out, which can move the gradients at and beside Au. In our tests it moved some heavy elements' by next to nothing, and Bi's in Bi₂Se₃ by over half."], "caution": "Some of these results are doubtful; see the notes after them.", "values": {"sites": {"Rb1": {"Vzz_1e21_V_per_m2": -1.45, "asymmetry": 0.85, "isotope": "87Rb", "quadrupole_coupling_size_MHz": 4.67, "highest_NQR_line_MHz": 2.61}, "Rb2": {"Vzz_1e21_V_per_m2": 4.39, "asymmetry": 0.15, "isotope": "87Rb", "quadrupole_coupling_size_MHz": 14.2, "highest_NQR_line_MHz": 7.11}, "Br1": {"Vzz_1e21_V_per_m2": 54.6, "asymmetry": 0.08, "isotope": "79Br", "quadrupole_coupling_size_MHz": 407, "highest_NQR_line_MHz": 204}, "Br2": {"Vzz_1e21_V_per_m2": 44.0, "asymmetry": 0.09, "isotope": "79Br", "quadrupole_coupling_size_MHz": 328, "highest_NQR_line_MHz": 164}, "Br3": {"Vzz_1e21_V_per_m2": 54.3, "asymmetry": 0.06, "isotope": "79Br", "quadrupole_coupling_size_MHz": 405, "highest_NQR_line_MHz": 203}, "Br4": {"Vzz_1e21_V_per_m2": -1.38, "asymmetry": 0.72, "isotope": "79Br", "quadrupole_coupling_size_MHz": 10.3, "highest_NQR_line_MHz": 5.58}}}, "structure": {"cell": {"a": 16.941, "b": 5.493, "c": 11.055, "beta": 119.06}, "sites": [["Rb", "4i", 0.2802, 0, 0.7019], ["Rb", "4i", 0.4472, 0, 0.2617], ["Au", "2a", 0, 0, 0], ["Br", "2b", 0, 0.5, 0], ["Br", "4i", 0.0702, 0, 0.2523], ["Br", "4i", 0.2387, 0, 0.9892], ["Br", "4i", 0.3472, 0, 0.4527]], "relaxed_in": "r²SCAN+rVV10", "starting_structure": "a calculated one from the Alexandria database"}, "ground_state": {"method": "r²SCAN+rVV10", "program": "dft", "energy_above_hull_meV_per_atom": 69, "magnetic_order": "none"}, "notes_on_the_results": {"notes": ["By Löwdin's projections, Au's d orbitals hold 9.56 electrons, and dxy + dx²−y² − (dxz + dyz)/2 − dz² is +0.23, with z along the axis of Vzz. These counts move charge from anions to cations, so they compare only between sites with like neighbours, and to about 0.03 electron. A positive imbalance makes Vzz more positive, but uneven p orbitals, which aren't counted, often outweigh it.", "Where the asymmetry is near 1, Vzz's sign and axis say little.", "The remaining notes are on the crystal's structure and ground state.", "The ground state's bands, in r²SCAN+rVV10, touch or overlap only slightly, and that functional can close a real gap."]}, "run_times": {"this_property": ["r²SCAN+rVV10 single point with electric field gradients (12 atoms, 108 k-points, 800 eV cutoff): 29 s on 16 vCPUs (Intel Xeon).", "r²SCAN+rVV10 single point (12 atoms, 108 k-points): 15 s on 16 vCPUs (Intel Xeon).", "Together these used 12 vCPU-minutes."]}}